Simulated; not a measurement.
{"formula": "Na5BiO5", "space_group": "C2/m", "property": "effective masses", "method": {"name": "r²SCAN without spin–orbit coupling or phonons, as the bare bands' conductivity masses, averaged over each edge's carriers at 300 K", "program": "The DFT code and BoltzTraP2 26.3.1", "known_error": "We have no test on bands as narrow as its holes', whose masses depend strongly on the functional, and whose real carriers often hop as small polarons, while in our tests the electrons' masses of 12 semiconductors were 8% off HSE06's."}, "notes": ["A carrier's mass is the harmonic mean over directions.", "The distance to the next band is the least at one k-point, among the states within 0.1 eV of the edge.", "Spin–orbit coupling on its heavy atoms can change the masses markedly.", "Coordinates of k are in the reciprocal axes of the conventional cell.", "The remaining notes are on the crystal's structure and ground state.", "The gap in r²SCAN is typically 20 to 30% too narrow, by our tests."], "caution": "Some of these results are doubtful; see the notes after them.", "values": {"electron_mass_mₑ": 0.44, "electron_masses_by_direction_mₑ": {"normal to the ab plane": 0.38, "along b": 0.45, "along a": 0.5}, "electron_density_of_states_mass_mₑ": 0.43, "effective_density_of_conduction_states_at_300_K_per_cm3": 7e+18, "conduction_bottom_at": "Γ", "distance_to_the_next_conduction_band_eV": 2.79, "hole_mass_mₑ": 6.4, "hole_masses_by_direction_mₑ": {"along b": 3.3, "normal to the ab plane": 8.9, "along a": 19}, "hole_density_of_states_mass_mₑ": 17, "effective_density_of_valence_states_at_300_K_per_cm3": 1.7e+21, "valence_top_at": "zone-boundary point k = (0.5, 0.5, −0.5)", "distance_to_the_next_valence_band_eV": 0.0}, "structure": {"cell": {"a": 10.842, "b": 4.522, "c": 6.501, "beta": 108.67}, "sites": [["Na", "2a", 0, 0, 0], ["Na", "4i", 0.3024, 0, 0.1735], ["Na", "4i", 0.321, 0, 0.6431], ["Bi", "2c", 0, 0, 0.5], ["O", "2d", 0, 0.5, 0.5], ["O", "4i", 0.1383, 0, 0.3378], ["O", "4i", 0.1495, 0, 0.8048]], "relaxed_in": "r²SCAN", "starting_structure": "a calculated one from the Materials Project"}, "ground_state": {"method": "r²SCAN", "program": "dft", "energy_above_hull_meV_per_atom": 0, "magnetic_order": "none"}, "notes_on_the_results": {"notes": ["HSE06 puts the valence top at zone-boundary point k = (1, 0, 0), so the holes' masses may differ from these."]}, "run_times": {"this_property": ["r²SCAN single point with band energies (11 atoms, 60 k-points, bands at 109 k-points): 18 s on 4 vCPUs (Intel Xeon).", "r²SCAN single point with band energies, 4 runs (11 atoms, 60 k-points): from 7 s (bands at 253 k-points) to 19 s (bands at 320 k-points) on 16 vCPUs (Intel Xeon), summing to 57 s.", "BoltzTraP2, band interpolation and Boltzmann transport (11 atoms, 6 bands, 619 irreducible k-points): 10 s on 4 vCPUs (AMD EPYC).", "Together these used 17 vCPU-minutes."]}}